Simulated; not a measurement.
{"formula": "ZrNi9In2", "space_group": "R-3m", "property": "pair of antisites", "of": {"defect": "In and Zr on each other's sites", "charge": 0}, "method": {"name": "r²SCAN supercell, relaxed in a fixed cell", "program": "dft", "known_error": "It wasn't checked against measurement; in our tests larger cells changed it by up to 0.52 eV, and may change it by more where the two atoms aren't neighbours or leave their sites."}, "notes": ["Two nearby atoms of unlike elements, from among In, Ni and Zr, were exchanged in a ferromagnetic supercell of 48 atoms that repeats every 9.6 Å, and all atoms were relaxed in the fixed cell.", "An element's sites are numbered in the order in which the structure lists them."], "caution": "The crystal's structure or ground state is in some doubt; see the notes after the results.", "values": {"energy_to_exchange_two_nearby_atoms_eV": 0.46}, "structure": {"cell": {"a": 4.794, "c": 23.424}, "sites": [["Zr", "3a", 0, 0, 0], ["Ni", "3b", 0, 0, 0.5], ["Ni", "6c", 0, 0, 0.334], ["Ni", "18h", 0.1653, 0.8347, 0.2506], ["In", "6c", 0, 0, 0.1393]], "relaxed_in": "r²SCAN", "starting_structure": "a calculated one from the Alexandria database"}, "ground_state": {"method": "r²SCAN", "program": "dft", "energy_above_hull_meV_per_atom": 49, "magnetic_order": "ferromagnetic"}, "notes_on_the_results": {"notes": ["The cheapest pair that stays exchanged is In–Zr (3.26 Å), whose exchange takes 0.46 eV.", "The mean distance to the atoms that were nearest to each site goes from 2.86 to 2.85 Å with Zr on In's site (12 Ni and 3 In, which end at 2.75 to 3.03 Å) and from 2.98 to 2.98 Å with In on Zr's site (18 Ni, which end at 2.73 to 3.15 Å).", "It changes the crystal's net moment by −0.35 μB.", "A learned potential (PET-OMat) gave DFT its first guesses, and found no other low minimum by pushing the atoms around this pair, leaving aside any in which it goes back. Also relaxed: In–Ni2 (4.29 Å), 0.84 eV higher; In–Ni2 (4.27 Å), 0.86 eV higher; In–Ni3 (2.74 Å), 0.89 eV higher; In–Ni2 (4.56 Å), 0.90 eV higher; Ni3–Zr (4.57 Å) from its first guess, 3.24 eV higher; Ni3–Zr (4.59 Å) from its first guess, 3.60 eV higher; Ni3–Zr (4.57 Å) from a pushed guess, 3.74 eV higher; Ni3–Zr (4.59 Å) from a pushed guess, 3.75 eV higher. Part of that comparison is only on the relaxation's coarser k-points. Ni3–Zr (3.08 Å) doesn't count, since on relaxing one of the two atoms goes back to its own site. Further pairs were relaxed only with that potential, which puts In–Ni3 (2.95 Å), In–Ni1 (2.84 Å), Ni2–Zr (2.77 Å) and Ni1–Zr (4.79 Å) higher, though it can misrank them.", "The remaining notes are on the crystal's structure and ground state.", "DFT often gives a metal weak moments that the real one lacks, so this one's may not be real."]}, "run_times": {"this_property": ["The learned potential PET-OMat, relaxations of a supercell with an antisite pair, 2 runs (48 atoms): 41 s (10 defect positions) and 55 s (2 defect positions) on 16 vCPUs.", "r²SCAN relaxation in a fixed cell, 12 runs (48 atoms, 3×3×3 k-mesh, spin-polarised): from 54 s (4 steps) to 11 min (16 steps) on 16 vCPUs, summing to 32 min.", "r²SCAN single point, 28 runs (spin-polarised): from 19 s (12 atoms, 864 k-points) to 5.5 min (48 atoms, 6×6×6 k-mesh) on 16 vCPUs, summing to 41 min.", "r²SCAN single point (12 atoms, 108 k-points, spin-polarised): 11 s on 4 vCPUs (Intel Xeon).", "Together these used 20 vCPU-hours.", "Its runs, timed or not, include those on the perfect crystal."]}}